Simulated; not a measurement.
{"formula": "Cu2ZrSe2S", "space_group": "C2/m", "property": "quasiparticle band gap", "method": {"name": "G₀W₀ from r²SCAN with the DFT code's correction for the incomplete basis, without phonons or spin–orbit coupling, but for the values that name the coupling", "program": "The DFT code, with the basis correction from", "known_error": "In our tests on 40 compounds of Cu, G₀W₀ from r²SCAN with the basis correction and the self-energy's diagonal alone missed 26 measured band gaps by 0.3 eV on average (by 14% in the median) and by 0.8 at worst, and was too wide in 6 and too narrow in 20. It lay from 0.19 eV below to 0.78 eV above the 14 measured optical gaps, which excitons can lower, and differed from them by 7% in the median. Spin–orbit coupling was included in those tests."}, "notes": ["For the gap with spin–orbit coupling, each band edge is moved as the coupling moves it in r²SCAN.", "Coordinates of k are in the reciprocal axes of the conventional cell."], "values": {"band_gap_eV": 1.26, "gap_type": "indirect", "valence_top_at": "Γ", "conduction_bottom_at": "zone-boundary point k = (0, 0, 0.5)", "least_direct_gap_eV": 1.48, "least_direct_gap_at": "zone-boundary point k = (0, 0, 0.5)", "numerical_error_eV": 0.25, "quasiparticle_weight_at_valence_top": 0.73, "quasiparticle_weight_at_conduction_bottom": 0.75, "gap_between_the_same_states_in_r²SCAN_eV": 0.65, "gap_between_the_same_states_with_bare_exchange_eV": 8.1, "band_gap_with_spin_orbit_eV": 1.23, "least_direct_gap_with_spin_orbit_eV": 1.48}, "structure": {"cell": {"a": 18.924, "b": 3.849, "c": 6.81, "beta": 96.5}, "sites": [["Cu", "4i", 0.0419, 0, 0.1677], ["Cu", "4i", 0.2906, 0, 0.5628], ["Zr", "4i", 0.3558, 0, 0.9564], ["Se", "4i", 0.2459, 0, 0.2183], ["Se", "4i", 0.4182, 0, 0.6383], ["S", "4i", 0.083, 0, 0.8566]], "relaxed_in": "r²SCAN", "starting_structure": "a calculated one from the Open Quantum Materials Database"}, "ground_state": {"method": "r²SCAN", "program": "dft", "energy_above_hull_meV_per_atom": 0, "band_gap_eV": 0.65, "magnetic_order": "none"}, "notes_on_the_results": {"notes": ["On 48 k-points, with the screening and the empty bands cut off at 100 eV, G₀W₀'s gap is an unconverged 1.00 eV between the final edge states. Extrapolating the mesh, from 25 and 48 points, changes that by 0.00 eV. The DFT code's own correction for the incomplete basis, taken from two further runs on that finer mesh, one without it and one with it and with the program's own choice of bands and screening cutoff, changes it by +0.26 eV. The numerical error is about ±0.25 eV, mostly from the basis. The basis's share of that error isn't measured for this crystal, but is taken as 40% of the correction, and at least 0.25 eV.", "The compact d levels of Cu converge very slowly with the basis in GW, so where they form a band edge, the gap rests on the DFT code's correction for that basis, and may be off by a few tenths of an eV.", "As is usual, this G₀W₀ takes only the self-energy's diagonal, and linearises the quasiparticle equation. The weights Z are from the runs without the basis correction.", "The DFT code gives the quasiparticle levels and their correction for the basis, and our own scripts extrapolate them in k-points and interpolate them onto a denser mesh of k-points."]}, "run_times": {"this_property": ["G₀W₀@r²SCAN quasiparticle energies with their ground state (12 atoms, 25 k-points, 648 bands, 100 eV screening cutoff): 15 s on 16 vCPUs (AMD EPYC).", "G₀W₀@r²SCAN quasiparticle energies with their ground state (12 atoms, 48 k-points, 648 bands, 100 eV screening cutoff): 26 s on 60 vCPUs (Intel Xeon).", "r²SCAN single point with band energies (12 atoms, 135 k-points, bands at 19 k-points): 32 s on 4 vCPUs (Intel Xeon).", "G₀W₀@r²SCAN quasiparticle energies without the basis correction, with their ground state (12 atoms, 48 k-points, 648 bands, 100 eV screening cutoff): 6.7 min on 4 vCPUs (Intel Xeon).", "G₀W₀@r²SCAN quasiparticle energies with the basis correction, with their ground state (12 atoms, 48 k-points, 427 bands, 100 eV screening cutoff): 7.3 min on 4 vCPUs (Intel Xeon).", "r²SCAN+SOC single point with band energies (12 atoms, 60 k-points, with a search for the band edges over many further k-points): 25 s on 16 vCPUs (Intel Xeon).", "Together these used 95 vCPU-minutes."]}}